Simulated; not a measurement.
{"formula": "Cu7Ag", "space_group": "C2/m", "property": "electric field gradients and quadrupole couplings", "method": {"name": "r²SCAN", "program": "dft", "known_error": "In our tests on 74 crystals, 83 quadrupole couplings of various elements lay typically 10% from the measured ones, and within 25% four times in five, though small ones can be far off."}, "notes": ["The gradients are for atoms at rest. Vzz is the tensor's principal value of largest size. A coupling is the size of eQVzz/h, for the isotope's tabulated quadrupole moment Q (Stone, IAEA, INDC(NDS)-0833, 2021). A site's number counts its element's sites in the structure's order."], "caution": "Some of these results are doubtful; see the notes after them.", "values": {"sites": {"Cu1": {"Vzz_1e21_V_per_m2": 0.4, "asymmetry": 0.13, "Vzz_axis": "at 77° to its shortest bond (to Cu)", "isotope": "63Cu", "quadrupole_coupling_size_MHz": 2.1, "highest_NQR_line_MHz": 1.05}, "Cu2": {"Vzz_1e21_V_per_m2": 0.47, "asymmetry": 0.65, "Vzz_axis": "at 81° to its shortest bond (to Cu)", "isotope": "63Cu", "quadrupole_coupling_size_MHz": 2.52, "highest_NQR_line_MHz": 1.34}, "Cu3": {"Vzz_1e21_V_per_m2": -0.27, "asymmetry": 0.43, "Vzz_axis": "along c", "isotope": "63Cu", "quadrupole_coupling_size_MHz": 1.42, "highest_NQR_line_MHz": 0.729}, "Cu4": {"Vzz_1e21_V_per_m2": -0.2, "asymmetry": 0.05, "Vzz_axis": "along its bonds to Ag and Cu", "isotope": "63Cu", "quadrupole_coupling_size_MHz": 1.05, "highest_NQR_line_MHz": 0.525}, "Ag": {"Vzz_1e21_V_per_m2": 0.75, "asymmetry": 0.25}}}, "structure": {"cell": {"a": 8.959, "b": 5.184, "c": 4.469, "beta": 109.66}, "sites": [["Cu", "2a", 0, 0, 0], ["Cu", "4e", 0.25, 0.25, 0], ["Cu", "4h", 0, 0.2403, 0.5], ["Cu", "4i", 0.2455, 0, 0.4862], ["Ag", "2b", 0, 0.5, 0]], "relaxed_in": "r²SCAN", "starting_structure": "a calculated one from the Open Quantum Materials Database"}, "ground_state": {"method": "r²SCAN", "program": "dft", "energy_above_hull_meV_per_atom": 63, "magnetic_order": "none"}, "notes_on_the_results": {"notes": ["At Cu2, a coarser mesh of k-points changes the gradient by 9%.", "At Cu3, a coarser mesh of k-points changes the gradient by 13%.", "At Cu4, a coarser mesh of k-points changes the gradient by 21%.", "By Löwdin's projections, Cu1's d orbitals hold 9.81 electrons, and dxy + dx²−y² − (dxz + dyz)/2 − dz² is 0.00, with z along the axis of Vzz; Cu2's d orbitals hold 9.81 electrons, and dxy + dx²−y² − (dxz + dyz)/2 − dz² is 0.00, with z along the axis of Vzz; Cu3's d orbitals hold 9.81 electrons, and dxy + dx²−y² − (dxz + dyz)/2 − dz² is 0.00, with z along the axis of Vzz. These counts move charge from anions to cations, so they compare only between sites with like neighbours, and to about 0.03 electron. A positive imbalance makes Vzz more positive, but uneven p orbitals, which aren't counted, often outweigh it.", "At Ag, a coarser mesh of k-points may change the gradient by up to a quarter, or by 0.04 × 10²¹ V/m² where it is small.", "The remaining notes are on the crystal's structure and ground state.", "Another structure of this formula, one from OQMD in space group Pmmm, lies 13 meV per atom below the crystal."]}, "run_times": {"this_property": ["r²SCAN single point with electric field gradients, 2 runs (8 atoms): 27 s (2,016 k-points) and 68 s (4,096 k-points) on 16 vCPUs (AMD EPYC).", "r²SCAN single point (8 atoms, 1,000 k-points): 25 s on 16 vCPUs (AMD EPYC).", "Together these used 32 vCPU-minutes."]}}